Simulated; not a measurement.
{"material": "amorphous Si₀.₆Al₀.₄O₀.₇₂N₀.₇₂ on GaAs", "family": "amorphous insulators on silicon, germanium and other cubic channels", "design": {"channel": "GaAs", "host": "Si", "guest": "Al", "share": 0.4, "nitrogen": 0.5}, "what": "one cell of amorphous Si₀.₆Al₀.₄O₀.₇₂N₀.₇₂", "formula": "Al20N36O36Si30", "method": "Quenched from the melt with the learned potential PET-MAD, which also gave the vibrations, and relaxed with its cell in r²SCAN (our DFT code). The gap with vibrations is from one snapshot, so its difference from the gap at rest is noisy. A gap is at Γ. It passes over one filled level for every 20 anions, and up to as many empty ones that are spread over fewer than ten atoms. The optical permittivity is from r²SCAN in VASP.", "check_against_measurements": {"summary": "This method failed its check, against internal photoemission from one group on 12 channels and photoemission from seven groups on silicon. Between channels, a change in the insulator's conduction edge over the channel's valence edge was 0.68 eV off (root mean square), where 0.5 was allowed and predicting no change gives 0.70. A change of insulator was 0.69 eV off for electrons, against 0.64, and 0.87 for holes, against 0.92. Without silica, both were about twice as far off as predicting no change. Against internal photoemission, the conduction edges of insulators other than silica lay 0.5 eV too low on silicon, on average, and 0.5 eV too high on germanium. Barriers for holes were 0.7 eV too high on average, and Al₂O₃'s and HfO₂'s on silicon 0.9 to 2.3 eV too high. Nine of the alloy channels weren't compared, SiGe among them. The channel's gap, which the barrier for electrons subtracts, is unchecked, as are the density, the permittivity and the bonds.", "properties": {}}, "caveats": ["By our own rule, a cell is partly crystallised if its cations' strongest Bragg peak is over half a perfect crystal's. Glassy ones have 0.15 to 0.4 of it, and some lie between.", "The hybrid's gaps of these glasses can miss those of real films by about 2 eV either way. Silica's is 9.9 eV against a measured 8.9 (Afanas'ev and Stesmans, 2000)."], "quench_ps": 13.8, "partly_crystallised": false, "density_g_cm3": 2.547, "optical_permittivity_zz": 2.976, "gap_ev": {"r2scan": 3.42, "hse06": 4.336, "dielectric_dependent_pbe0": 5.843, "dielectric_dependent_pbe0_with_vibrations": 5.657}, "cations": {"Al": {"anions_around": 3.9, "median_bond_angstrom": 1.843}, "Si": {"anions_around": 4.0, "median_bond_angstrom": 1.694}}, "largest_force_left_ev_angstrom": 0.021, "structure_from_learned_potential": {"lattice_angstrom": [[11.74, 0.0, 0.0], [0.0, 11.74, 0.0], [0.0, 0.0, 11.74]], "sites_fractional": [["Al", 0.2012, 0.7821, 0.7123], ["O", 0.5985, 0.098, 0.5701], ["O", 0.614, 0.6664, 0.167], ["O", 0.2285, 0.6462, 0.658], ["Si", 0.7019, 0.1481, 0.0965], ["Al", 0.7214, 0.6403, 0.6927], ["N", 0.4133, 0.97, 0.957], ["Si", 0.0003, 0.7209, 0.569], ["Si", 0.2837, 0.9455, 0.9028], ["Si", 0.3031, 0.5361, 0.654], ["Si", 0.6691, 0.7883, 0.1344], ["N", 0.7073, 0.8952, 0.4897], ["N", 0.2161, 0.2412, 0.4128], ["O", 0.1435, 0.0611, 0.5474], ["O", 0.6391, 0.9439, 0.8646], ["Al", 0.7609, 0.8562, 0.875], ["Si", 0.8816, 0.2594, 0.9527], ["N", 0.8004, 0.5012, 0.7339], ["Al", 0.59, 0.5519, 0.2667], ["Si", 0.5137, 0.6444, 0.5086], ["N", 0.8962, 0.9523, 0.8838], ["Si", 0.0421, 0.9476, 0.262], ["N", 0.2623, 0.8097, 0.8592], ["N", 0.5757, 0.9114, 0.0983], ["N", 0.3019, 0.5826, 0.9591], ["O", 0.9278, 0.8395, 0.5372], ["O", 0.6609, 0.5445, 0.9728], ["Si", 0.1037, 0.35, 0.0248], ["N", 0.8988, 0.603, 0.977], ["N", 0.4094, 0.2746, 0.2072], ["Si", 0.5606, 0.9998, 0.9627], ["O", 0.643, 0.8472, 0.2839], ["N", 0.0004, 0.9592, 0.1182], ["Si", 0.9024, 0.487, 0.6328], ["N", 0.6042, 0.1363, 0.9872], ["N", 0.0847, 0.4754, 0.9434], ["N", 0.6164, 0.3875, 0.2543], ["O", 0.424, 0.5668, 0.5962], ["N", 0.4808, 0.7973, 0.4893], ["Al", 0.7079, 0.006, 0.5923], ["Si", 0.608, 0.661, 0.9194], ["N", 0.0287, 0.2395, 0.9652], ["N", 0.8291, 0.2024, 0.8306], ["Si", 0.1464, 0.3908, 0.7007], ["Al", 0.1119, 0.1645, 0.8547], ["Si", 0.8641, 0.9394, 0.1679], ["Si", 0.1871, 0.7615, 0.3768], ["Al", 0.9874, 0.6953, 0.312], ["Al", 0.6116, 0.9986, 0.2324], ["Si", 0.7558, 0.4188, 0.2636], ["N", 0.0468, 0.7793, 0.6936], ["N", 0.3235, 0.7601, 0.0844], ["O", 0.1159, 0.0517, 0.3176], ["O", 0.3941, 0.0222, 0.5169], ["Al", 0.9096, 0.8667, 0.6945], ["O", 0.0136, 0.0968, 0.758], ["N", 0.9011, 0.9551, 0.3069], ["Si", 0.9432, 0.3286, 0.4421], ["Al", 0.3786, 0.3752, 0.0968], ["O", 0.6064, 0.6547, 0.7859], ["N", 0.3625, 0.5245, 0.1777], ["O", 0.7335, 0.5396, 0.3373], ["O", 0.7961, 0.7741, 0.7493], ["Al", 0.7781, 0.6237, 0.4553], ["Al", 0.7544, 0.356, 0.7949], ["N", 0.6305, 0.1537, 0.2212], ["Al", 0.8402, 0.869, 0.4188], ["Si", 0.2825, 0.6213, 0.1053], ["N", 0.0588, 0.4195, 0.3963], ["O", 0.4825, 0.7262, 0.9464], ["O", 0.1432, 0.2505, 0.7196], ["O", 0.263, 0.8593, 0.4304], ["Si", 0.8737, 0.0716, 0.7923], ["N", 0.2621, 0.4495, 0.7693], ["Si", 0.3625, 0.8862, 0.5253], ["O", 0.2626, 0.6516, 0.3423], ["Si", 0.2331, 0.4676, 0.9122], ["Al", 0.054, 0.1493, 0.6249], ["N", 0.1682, 0.027, 0.912], ["Si", 0.3577, 0.5523, 0.3194], ["Si", 0.1895, 0.3798, 0.4382], ["O", 0.7946, 0.4668, 0.1395], ["O", 0.615, 0.3182, 0.7977], ["Si", 0.5899, 0.8664, 0.4175], ["N", 0.4849, 0.586, 0.3761], ["Al", 0.4418, 0.8479, 0.0604], ["Al", 0.5577, 0.2729, 0.9212], ["O", 0.8139, 0.2232, 0.0701], ["Al", 0.0279, 0.9697, 0.9697], ["N", 0.8394, 0.3958, 0.9281], ["Al", 0.3514, 0.2635, 0.3454], ["O", 0.538, 0.9951, 0.3701], ["N", 0.4875, 0.22, 0.4044], ["N", 0.999, 0.2042, 0.4867], ["O", 0.2133, 0.4275, 0.5739], ["Si", 0.3374, 0.7173, 0.9391], ["O", 0.1479, 0.6252, 0.1246], ["O", 0.7602, 0.0211, 0.1261], ["Si", 0.7922, 0.5105, 0.0094], ["O", 0.8675, 0.3838, 0.5438], ["O", 0.0841, 0.6928, 0.4552], ["O", 0.6921, 0.7595, 0.9788], ["N", 0.6534, 0.6382, 0.5468], ["Si", 0.9951, 0.4331, 0.266], ["N", 0.8774, 0.3557, 0.3121], ["O", 0.4815, 0.368, 0.9933], ["N", 0.9025, 0.6119, 0.5587], ["Al", 0.9465, 0.5001, 0.8553], ["O", 0.8516, 0.7258, 0.3651], ["O", 0.0558, 0.3818, 0.153], ["Al", 0.0254, 0.5784, 0.0615], ["O", 0.9764, 0.5683, 0.2309], ["O", 0.8064, 0.8151, 0.1425], ["N", 0.0911, 0.8119, 0.2825], ["Si", 0.503, 0.0967, 0.4716], ["O", 0.3064, 0.8638, 0.6458], ["Si", 0.5425, 0.2613, 0.2669], ["Si", 0.1208, 0.1326, 0.4308], ["N", 0.019, 0.4519, 0.7128], ["O", 0.3044, 0.4331, 0.3794], ["N", 0.2471, 0.3516, 0.0047], ["N", 0.8325, 0.0072, 0.6733]]}, "structure_after_r2scan": {"lattice_angstrom": [[11.759, 0.019, -0.032], [0.019, 11.503, 0.04], [-0.032, 0.04, 11.87]], "sites_fractional": [["Al", 0.2005, 0.782, 0.712], ["O", 0.5968, 0.0992, 0.5735], ["O", 0.6108, 0.6643, 0.1638], ["O", 0.2316, 0.646, 0.6555], ["Si", 0.7017, 0.1464, 0.0959], ["Al", 0.7184, 0.6398, 0.6932], ["N", 0.4139, 0.9713, 0.9547], ["Si", 0.001, 0.7226, 0.5683], ["Si", 0.2838, 0.9456, 0.9027], ["Si", 0.3052, 0.5331, 0.6547], ["Si", 0.6681, 0.7866, 0.1307], ["N", 0.7083, 0.8972, 0.4888], ["N", 0.221, 0.2367, 0.4147], ["O", 0.1436, 0.0532, 0.5464], ["O", 0.6382, 0.9474, 0.8662], ["Al", 0.7604, 0.8579, 0.8733], ["Si", 0.8793, 0.2592, 0.9547], ["N", 0.8014, 0.5008, 0.7318], ["Al", 0.5893, 0.5513, 0.2673], ["Si", 0.5141, 0.6413, 0.5093], ["N", 0.8969, 0.9489, 0.88], ["Si", 0.0404, 0.949, 0.2587], ["N", 0.2641, 0.8084, 0.8563], ["N", 0.5754, 0.9119, 0.0985], ["N", 0.3012, 0.5797, 0.9613], ["O", 0.9294, 0.8447, 0.5368], ["O", 0.6636, 0.5433, 0.9724], ["Si", 0.1019, 0.3463, 0.0252], ["N", 0.901, 0.6089, 0.9748], ["N", 0.4115, 0.2712, 0.2079], ["Si", 0.5596, 0.0037, 0.9623], ["O", 0.6343, 0.8451, 0.2873], ["N", 0.0001, 0.9553, 0.116], ["Si", 0.9031, 0.4863, 0.6324], ["N", 0.6005, 0.1419, 0.9901], ["N", 0.0842, 0.474, 0.9424], ["N", 0.6198, 0.3863, 0.2499], ["O", 0.4254, 0.561, 0.5956], ["N", 0.4805, 0.797, 0.4938], ["Al", 0.7075, 0.0066, 0.5928], ["Si", 0.6079, 0.6605, 0.9188], ["N", 0.0257, 0.235, 0.9662], ["N", 0.8259, 0.2026, 0.8335], ["Si", 0.1465, 0.3901, 0.7013], ["Al", 0.1099, 0.1647, 0.8537], ["Si", 0.863, 0.9393, 0.1643], ["Si", 0.1873, 0.764, 0.3788], ["Al", 0.9872, 0.6969, 0.3143], ["Al", 0.5987, 0.9942, 0.2372], ["Si", 0.7583, 0.4205, 0.2611], ["N", 0.0459, 0.7774, 0.6939], ["N", 0.3225, 0.7617, 0.0806], ["O", 0.1154, 0.0531, 0.3153], ["O", 0.3931, 0.0271, 0.5211], ["Al", 0.9092, 0.8662, 0.6953], ["O", 0.0109, 0.0982, 0.7572], ["N", 0.8993, 0.959, 0.302], ["Si", 0.9454, 0.3278, 0.4414], ["Al", 0.3765, 0.3732, 0.0981], ["O", 0.6053, 0.655, 0.7867], ["N", 0.3588, 0.523, 0.1805], ["O", 0.7334, 0.5409, 0.3373], ["O", 0.7934, 0.7742, 0.7482], ["Al", 0.7785, 0.6243, 0.4557], ["Al", 0.7544, 0.357, 0.7976], ["N", 0.6338, 0.1473, 0.2218], ["Al", 0.8417, 0.8745, 0.4183], ["Si", 0.2812, 0.6211, 0.105], ["N", 0.0618, 0.4176, 0.3947], ["O", 0.4831, 0.7246, 0.9474], ["O", 0.1456, 0.2474, 0.7195], ["O", 0.2656, 0.8628, 0.4295], ["Si", 0.8727, 0.0718, 0.7918], ["N", 0.2622, 0.4477, 0.7704], ["Si", 0.3617, 0.8882, 0.5274], ["O", 0.2624, 0.6519, 0.3445], ["Si", 0.233, 0.4636, 0.9131], ["Al", 0.0556, 0.1436, 0.6238], ["N", 0.1662, 0.0254, 0.9113], ["Si", 0.3577, 0.5525, 0.32], ["Si", 0.1915, 0.3771, 0.4402], ["O", 0.7993, 0.4721, 0.1397], ["O", 0.6137, 0.326, 0.8024], ["Si", 0.5893, 0.8653, 0.421], ["N", 0.4854, 0.5853, 0.3763], ["Al", 0.4419, 0.8484, 0.0594], ["Al", 0.5564, 0.2815, 0.9246], ["O", 0.8081, 0.2313, 0.0709], ["Al", 0.0267, 0.9657, 0.9687], ["N", 0.8415, 0.3991, 0.928], ["Al", 0.3545, 0.2656, 0.3458], ["O", 0.5335, 0.9958, 0.3751], ["N", 0.492, 0.2238, 0.4038], ["N", 0.0028, 0.2017, 0.4867], ["O", 0.2132, 0.4256, 0.575], ["Si", 0.3384, 0.7156, 0.9384], ["O", 0.1469, 0.6264, 0.1226], ["O", 0.7671, 0.0199, 0.1052], ["Si", 0.7961, 0.5145, 0.0097], ["O", 0.8711, 0.3818, 0.543], ["O", 0.0864, 0.695, 0.458], ["O", 0.6919, 0.7609, 0.9786], ["N", 0.654, 0.6357, 0.547], ["Si", 0.9972, 0.4318, 0.2652], ["N", 0.8791, 0.3552, 0.3121], ["O", 0.4764, 0.3761, 0.9938], ["N", 0.9043, 0.6117, 0.5561], ["Al", 0.947, 0.5026, 0.8533], ["O", 0.8527, 0.7283, 0.3672], ["O", 0.0554, 0.3792, 0.1526], ["Al", 0.0266, 0.5801, 0.0579], ["O", 0.9788, 0.5697, 0.2326], ["O", 0.8033, 0.8116, 0.1477], ["N", 0.0915, 0.8127, 0.2843], ["Si", 0.5025, 0.1, 0.4748], ["O", 0.3037, 0.8663, 0.6454], ["Si", 0.5454, 0.2589, 0.2663], ["Si", 0.1234, 0.1286, 0.4312], ["N", 0.0194, 0.4524, 0.7138], ["O", 0.3069, 0.4307, 0.382], ["N", 0.2452, 0.3461, 0.0064], ["N", 0.8314, 0.0094, 0.673]]}, "run_times": ["r²SCAN and HSE06 on the channel's crystal in our DFT code (8 atoms): 46 s on 16 vCPUs (Intel Xeon).", "melt, quench and vibrations of the glass with PET-MAD, 6 runs (122 atoms): 2,355 to 3,455 s each on 4 vCPUs (AMD EPYC).", "r²SCAN relaxation of the glass in our DFT code, 6 runs (122 atoms): 114 to 512 s each on 16 vCPUs (AMD EPYC, Intel Xeon).", "levels of the glass in our DFT code, once with HSE06 and twice with dielectric-dependent PBE0, 6 runs (122 atoms): 150 to 488 s each on 16 vCPUs (AMD EPYC, Intel Xeon).", "melt and quench of the insulator on the channel with PET-MAD, 10 runs (261 atoms): 711 to 1,678 s each on 16 vCPUs (AMD EPYC, Intel Xeon).", "r²SCAN relaxation of the stack in our DFT code, 10 runs (261 atoms): 189 to 531 s each on 16 vCPUs (AMD EPYC, Intel Xeon)."]}